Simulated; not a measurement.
{"formula": "K2Sn2O3", "space_group": "I2_13", "property": "lattice thermal conductivity", "of": {"temperature_K": 300}, "method": {"name": "the phonons' Boltzmann equation with three-phonon, four-phonon and isotope scattering, and wave-like tunnelling between branches, on forces from r²SCAN", "program": "The DFT code, phono3py 4.13 and FourPhonon 1.3, with our own scripts for the force constants", "known_error": "In our test of r²SCAN near 300 K on 7 crystals with such strongly damped phonons, it was typically a factor of 1.4 from the measured value, and mostly too low."}, "notes": ["The crystal is taken as perfectly ordered, and any mixing of its elements on one kind of site, as in a solid solution, would usually lower the conductivity, and greatly if their masses differ widely.", "The conductivity is a mean over directions, for the perfect lattice as it is at 0 K, whether or not that survives to this temperature.", "The force constants were fitted to the forces in 86 randomly displaced supercells, with Born charges found by perturbation theory with r²SCAN.", "The strongest bonds set the cubic forces' share, which says little of a loosely held atom.", "The carriers' medians are weighted by the heat that each mode carries, and that of the free path needn't be the product of the other two. These medians follow whichever modes still carry the heat, so more scattering can raise them.", "Branches are counted from the lowest at each wavevector.", "The phonons' mesh has 729 wavevectors, and a listed mode's share of the heat is that of all its equivalent wavevectors together. The modes nearest Γ also stand for the longer waves that the mesh misses, so their shares, and those of the lowest frequencies, depend on the mesh. The four-phonon rates are sampled at random, so the lifetime and share of a mode that is scattered mostly that way can be far off.", "Tunnelling between branches is in the conductivity, and is left out of the shares of the heat and of the medians.", "Wavevectors q are in the reciprocal axes of the conventional cell.", "The values leave out spin–orbit coupling.", "The remaining notes are on the crystal's structure and ground state.", "The gap in r²SCAN is typically 20 to 30% too narrow, by our tests."], "caution": "Some of these results are doubtful; see the notes after them.", "values": {"conductivity_W_per_m_K": 1.2, "isotopically_pure_conductivity_W_per_m_K": 1.2, "conductivity_in_100_nm_grains_W_per_m_K": 0.96, "frequency_below_which_heat_is_carried_in_100_nm_grains_cm-1": {"50%": 36, "90%": 131}, "percent_of_heat_by_the_lowest_three_branches_in_100_nm_grains": 82, "lattice_thermal_diffusivity_mm2_per_s": 0.7, "isochoric_heat_capacity_MJ_per_m3_K": 1.76, "heat_carriers": {"median_free_path_nm": 22, "median_speed_km_per_s": 1.9, "median_lifetime_ps": 11, "percent_of_heat_capacity_that_carries_half_the_heat": 0.6}, "frequency_below_which_heat_is_carried_cm-1": {"50%": 30, "90%": 100}, "percent_of_heat_by_frequency_cm-1": {"0 to 20": 22, "20 to 40": 47, "40 to 60": 17, "60 to 80": 3, "80 to 100": 1, "100 to 120": 2, "120 to 140": 1, "140 to 160": 1, "160 to 180": 2, "over 180": 3}, "percent_of_heat_by_branch": {"1": 36, "2": 25, "3": 25, "4": 1, "5": 1, "6": 1, "7 to 42": 11}, "modes_that_carry_the_most_heat": [{"branch": 1, "at": "q = (1/9, 1/9, 0)", "equivalent_wavevectors": 12, "frequency_cm-1": 12, "speed_km_per_s": 1.9, "lifetime_ps": 89, "percent_of_heat": 14.2}, {"branch": 3, "at": "q = (1/9, 1/9, 0)", "equivalent_wavevectors": 12, "frequency_cm-1": 22, "speed_km_per_s": 3.4, "lifetime_ps": 19, "percent_of_heat": 8.9}, {"branch": 2, "at": "q = (1/9, 1/9, 0)", "equivalent_wavevectors": 12, "frequency_cm-1": 14, "speed_km_per_s": 2.2, "lifetime_ps": 29, "percent_of_heat": 5.8}, {"branch": 3, "at": "q = (2/9, 1/9, 1/9)", "equivalent_wavevectors": 24, "frequency_cm-1": 37, "speed_km_per_s": 3.0, "lifetime_ps": 8.8, "percent_of_heat": 4.8}, {"branch": 1, "at": "q = (2/9, 1/9, 1/9)", "equivalent_wavevectors": 24, "frequency_cm-1": 22, "speed_km_per_s": 1.9, "lifetime_ps": 20, "percent_of_heat": 4.6}, {"branch": 2, "at": "q = (2/9, 1/9, 1/9)", "equivalent_wavevectors": 24, "frequency_cm-1": 23, "speed_km_per_s": 2.0, "lifetime_ps": 13, "percent_of_heat": 3.4}, {"branch": 3, "at": "q = (2/9, 0, 0)", "equivalent_wavevectors": 6, "frequency_cm-1": 29, "speed_km_per_s": 3.1, "lifetime_ps": 19, "percent_of_heat": 3.3}, {"branch": 1, "at": "q = (1/3, 1/9, 2/9)", "equivalent_wavevectors": 24, "frequency_cm-1": 32, "speed_km_per_s": 1.7, "lifetime_ps": 13, "percent_of_heat": 2.0}], "heat_capacity_weighted_anharmonic_linewidth_percent_of_frequency": 5.1, "cubic_forces_at_classical_thermal_displacements_percent_of_harmonic": 23, "four_phonon_percent_of_heat_carrying_phonons_scattering": 15, "tunnelling_percent_of_conductivity": 20}, "structure": {"cell": {"a": 8.362}, "sites": [["K", "8a", 0.0093, 0.0093, 0.0093], ["Sn", "8a", 0.2449, 0.2449, 0.2449], ["O", "12b", 0.2668, 0, 0.25]], "relaxed_in": "r²SCAN", "starting_structure": "a calculated one from the Materials Project"}, "ground_state": {"method": "r²SCAN", "program": "dft", "energy_above_hull_meV_per_atom": 0, "magnetic_order": "none"}, "notes_on_the_results": {"notes": ["The conductivity would be 16% higher without four-phonon scattering, and unchanged in the relaxation-time approximation.", "Our own correction for the longest sound waves, which phono3py's mesh samples poorly, gives 13% of the conductivity.", "The grains' walls are taken to scatter every phonon. The conductivity in grains includes 0.24 W/(m K) of tunnelling, which was calculated again with the walls' scattering added to the modes' widths.", "Tunnelling isn't calculated again for the mean values without four-phonon scattering and with one isotope of each element, but is held at 0.24 W/(m K).", "By the fitted force constants, the lowest optical mode at Γ is 79 cm⁻¹, with 84% of its kinetic energy on Sn and 15% on O; and the lowest mode of the waves that double the cell, at N, is 43 cm⁻¹, moving the atoms mostly across the wavevector, with 67% of its kinetic energy on Sn, 18% on K and 15% on O. A mode can be low because its atoms are heavy, so these shares needn't show which atom is held most loosely.", "At 300 K its phonons are strongly damped. Heat then also shifts their frequencies, which is left out, and can change the value by a third or more.", "A separate calculation of its harmonic spectrum, by frozen waves, found no imaginary mode at its own wavevectors."]}, "run_times": {"this_property": ["Drawing of randomly displaced supercells: 2 s on 4 vCPUs (AMD EPYC).", "r²SCAN single point, 90 runs: from 7 s (56 atoms, 4 k-points) to 32 s (70 atoms, 16 k-points) on 16 vCPUs, summing to 22 min.", "r²SCAN DFPT permittivity and Born charges with their ground state (14 atoms, 4×4×4 k-mesh, further k-points of its own for the field's response): 19 s on 16 vCPUs (AMD EPYC).", "phono3py and FourPhonon, phonon Boltzmann transport with three-phonon scattering and randomly sampled four-phonon processes, after a fit of force constants to given forces (14 atoms, 729 three-phonon q-points): 2.4 min on 16 vCPUs (AMD EPYC).", "Together these used 6.7 vCPU-hours."]}}